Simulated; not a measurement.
{"formula": "CoFeTa4O12", "space_group": "Cmmm", "property": "refractive index and optical absorption", "method": {"name": "r²SCAN+U by independent particles, moved to HSE06's gap, without excitons, local fields, phonons or spin–orbit coupling", "program": "dft", "known_error": "We have no test on magnets, and in our tests on 54 other crystals with direct gaps over 1.2 eV, it missed the refractive index measured below the gap by 3% on average."}, "notes": ["In a magnet one shift for all transitions is crude, and those within an ion's own shell, which colour many such crystals, are missing.", "The onsets share the error of HSE06's gap. In our tests on 44 magnetic insulators of 3d metals, HSE06 missed the measured gap, mostly an edge of absorption, by 0.7 eV on average, and was usually too wide.", "The remaining notes are on the crystal's structure and ground state.", "In our tests on oxides, the gap in r²SCAN with a U missed measured ones by 0.5 eV on average, and was about as often too wide as too narrow.", "r²SCAN+U can choose the wrong magnetic order, or give one to a crystal that really has none."], "structure": {"cell": {"a": 6.718, "b": 6.745, "c": 9.182}, "sites": [["Co", "2a", 0, 0, 0], ["Fe", "2c", 0.5, 0, 0.5], ["Ta", "4k", 0, 0, 0.3302], ["Ta", "4l", 0, 0.5, 0.1685], ["O", "4h", 0.1889, 0, 0.5], ["O", "4i", 0, 0.3119, 0], ["O", "8n", 0, 0.2932, 0.32], ["O", "8o", 0.2046, 0, 0.1769]], "relaxed_in": "r²SCAN+U (U = 2.3 eV on Co and 2.5 eV on Fe)", "starting_structure": "a calculated one from the Materials Project"}, "values": {"refractive_index_at_long_wavelengths": 2.24, "electronic_permittivity": 5.02, "refractive_index_at_589_nm": 2.33, "refractive_index_at_589_nm_by_polarisation": {"along a": 2.29, "along b": 2.31, "along c": 2.38}, "birefringence_at_long_wavelengths": 0.082, "birefringence_at_589_nm": 0.091, "abbe_number": null, "onset_of_direct_absorption_at_1_per_μm_eV": 3.09, "onset_above_band_gap_eV": 0.5, "onset_of_direct_absorption_at_10_per_μm_eV": 4.14, "direct_absorption_at_589_nm_per_μm": 0, "efficiency_of_an_ideal_solar_cell_0.5_μm_thick_by_direct_absorption_percent": 3.3}, "ground_state": {"method": "r²SCAN+U", "program": "dft", "energy_above_hull_meV_per_atom": 0, "magnetic_order": "antiferromagnetic"}, "notes_on_the_results": {"notes": ["Every transition is moved up by 0.50 eV, which makes the least direct gap 2.64 eV, as in HSE06. The band gap in HSE06 is 2.58 eV, and without phonons nothing is absorbed between the two.", "The transition across r²SCAN+U's least direct gap is forbidden or nearly so: its Kane energy 2|p|²/m is under 0.01 eV. The first transition at that point whose mean Kane energy is 1 eV or more lies 1.95 eV higher.", "Direct absorption that is under 1 per μm, but can still matter in a thick piece, begins at the least direct gap of 2.64 eV.", "Some polarisation reaches 1 per μm at 3.04 eV, and at 3.75 eV all of them do, a spread of 0.71 eV. By axis, it is first reached at 3.58 eV along a, 3.66 eV along b and 3.04 eV along c. In between, the strongest absorption falls back to 1.6 per μm, at 3.58 eV.", "Up to 10 eV, the mean ε₂, smoothed, has peaks of 0.35 at 3.3 eV and 6.5 at 5.6 eV.", "The mean index rises by 0.0744 from 656 to 486 nm, for an Abbe number of 17.9, which doesn't count, since the crystal absorbs at or near those wavelengths.", "Sunlight (AM1.5G) offers 5.2 mA/cm² above the band gap of 2.58 eV, of which a film 500 nm thick on a mirror, with no reflection at its front, absorbs 1.6 by direct transitions. With only the radiative loss of a perfect absorber with that gap, a film's efficiency would be 3.3%."]}, "run_times": {"this_property": ["HSE06 single point with band energies (36 atoms, 20 k-points, bands at 9 k-points, spin-polarised): 3.3 min on 16 vCPUs (AMD EPYC).", "r²SCAN+U single point with independent-particle optics, 2 runs (36 atoms, 96 k-points, spin-polarised): 2.5 min (1 k-point for the optics, 109 empty bands) and 47 min (156 empty bands) on 16 vCPUs (AMD EPYC).", "Together these used 14 vCPU-hours."]}}